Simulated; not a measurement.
{"formula": "PbTiO3", "space_group": "P4mm", "property": "quasiparticle band gap", "method": {"name": "G₀W₀ from r²SCAN with the DFT code's correction for the incomplete basis, without phonons or spin–orbit coupling, but for the values that name the coupling", "program": "The DFT code, with the basis correction from", "known_error": "In our tests on 28 compounds of Ti, V or Cr, G₀W₀ from r²SCAN with the basis correction and the self-energy's diagonal alone missed 9 measured band gaps by 0.3 eV on average (by 6% in the median) and by 0.9 at worst, and was too wide in 7 and too narrow in 2. It lay from 0.27 eV below to 2.61 eV above the 19 measured optical gaps, which excitons can lower, and differed from them by 32% in the median. Spin–orbit coupling was included in 24 of those tests."}, "notes": ["For the gap with spin–orbit coupling, each band edge is moved as the coupling moves it in r²SCAN.", "Excitons absorb light below this gap: by some tens of meV in a covalent semiconductor, by up to several tenths of an eV in an oxide, and by 1 to 4 eV where molecular ions or separate groups, such as NO₂⁻ or VO₄³⁻, hold them."], "caution": "The crystal's structure or ground state is in some doubt; see the notes after the results.", "values": {"band_gap_eV": 3.35, "gap_type": "indirect", "valence_top_at": "X", "conduction_bottom_at": "Z", "least_direct_gap_eV": 4.33, "least_direct_gap_at": "X", "numerical_error_eV": 0.25, "quasiparticle_weight_at_valence_top": 0.77, "quasiparticle_weight_at_conduction_bottom": 0.74, "gap_between_the_same_states_in_r²SCAN_eV": 2.15, "gap_between_the_same_states_with_bare_exchange_eV": 13.1, "band_gap_with_spin_orbit_eV": 3.33, "least_direct_gap_with_spin_orbit_eV": 4.04}, "structure": {"cell": {"a": 3.842, "c": 4.486}, "sites": [["Pb", "1a", 0, 0, 0], ["Ti", "1b", 0.5, 0.5, 0.4515], ["O", "1b", 0.5, 0.5, 0.8396], ["O", "2c", 0.5, 0, 0.3486]], "relaxed_in": "r²SCAN", "starting_structure": "a measured one from the Crystallography Open Database"}, "ground_state": {"method": "r²SCAN", "program": "dft", "energy_above_hull_meV_per_atom": 0, "band_gap_eV": 2.15, "band_gap_with_spin_orbit_eV": 2.13, "magnetic_order": "none"}, "notes_on_the_results": {"notes": ["On 64 k-points, with the screening and the empty bands cut off at 100 eV, G₀W₀'s gap is an unconverged 3.40 eV between the final edge states. Extrapolating the mesh, from 32 and 64 points, changes that by −0.01 eV. The DFT code's own correction for the incomplete basis, taken from two further runs on that finer mesh, one without it and one with it and with the program's own choice of bands and screening cutoff, changes it by −0.04 eV. The numerical error is about ±0.25 eV, mostly from the basis. The basis's share of that error isn't measured for this crystal, but is taken as 40% of the correction, and at least 0.25 eV.", "The compact d levels of Ti converge very slowly with the basis in GW, so where they form a band edge, the gap rests on the DFT code's correction for that basis, and may be off by a few tenths of an eV. Its accuracy isn't established for Ti, where the error may be larger.", "As is usual, this G₀W₀ takes only the self-energy's diagonal, and linearises the quasiparticle equation. The weights Z are from the runs without the basis correction.", "The DFT code gives the quasiparticle levels and their correction for the basis, and our own scripts extrapolate them in k-points and interpolate them onto a denser mesh of k-points.", "The remaining notes are on the crystal's structure and ground state.", "Its cell's c ends 8% longer than in the measured structure from which it began, which is beyond the usual error."]}, "run_times": {"this_property": ["G₀W₀@r²SCAN quasiparticle energies with their ground state, 2 runs (5 atoms, 172 bands, 100 eV screening cutoff): 22 s (32 k-points) and 96 s (64 k-points) on 4 vCPUs (Intel Xeon).", "r²SCAN single point with band energies, 2 runs (5 atoms, 150 k-points): 2 s (bands at 5 k-points) and 2 s (bands at 2 k-points) on 4 vCPUs (Intel Xeon).", "G₀W₀@r²SCAN quasiparticle energies without the basis correction, with their ground state (5 atoms, 64 k-points, 172 bands, 100 eV screening cutoff): 11 s on 4 vCPUs (AMD EPYC).", "G₀W₀@r²SCAN quasiparticle energies with the basis correction, with their ground state (5 atoms, 64 k-points, 132 bands, 101 eV screening cutoff): 14 s on 4 vCPUs (AMD EPYC).", "r²SCAN+SOC single point with band energies (5 atoms, 150 k-points, with a search for the band edges): 33 s on 4 vCPUs (Intel Xeon).", "Together these used 12 vCPU-minutes."]}}